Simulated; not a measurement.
{"formula": "Ti5TaC6", "space_group": "C2/m", "property": "shifts of the vibrations at Γ with pressure", "method": {"name": "harmonic modes at Γ, from force constants by perturbation theory in r²SCAN, in cells with 2% less and more volume, with the shape and atoms relaxed", "program": "The DFT code, with our own scripts for the modes and their slopes", "known_error": "In our only test on a metal, Sb, the slope was nearly twice the measured one, while in 14 insulators without moments, half of 62 measured slopes, all under 10 cm⁻¹ per GPa, were met within 0.4."}, "notes": ["A Grüneisen parameter is −d ln ν/d ln V, and a slope is that times the frequency over the bulk modulus, both at zero pressure and 0 K.", "In our tests on 20 non-magnetic metals in r²SCAN, 1.5 times the k-points along each axis changed the highest line's Grüneisen parameter by 3% or less in 18, and by 10 and 14% in the other two.", "In our tests, two codes' Grüneisen parameters differed by up to 0.15 for lines above 170 cm⁻¹, and mostly by up to 0.4 for those from 90 to 150, and none under 90 was compared.", "The cell's angles change too, so the axes' changes needn't add up to the volume's.", "The k-points can move a metal's low modes far: in our tests a denser mesh raised one by half in one metal, and made a large imaginary one real in another.", "The values leave out spin–orbit coupling."], "caution": "Some of these results are doubtful; see the notes after them.", "structure": {"cell": {"a": 5.331, "b": 9.233, "c": 5.331, "beta": 109.47}, "sites": [["Ti", "2a", 0, 0, 0], ["Ti", "4g", 0, 0.3323, 0], ["Ti", "4h", 0, 0.1664, 0.5], ["Ta", "2d", 0, 0.5, 0.5], ["C", "4i", 0.2488, 0, 0.7506], ["C", "8j", 0.2489, 0.1673, 0.2487]], "relaxed_in": "r²SCAN", "starting_structure": "a calculated one from the Alexandria database"}, "values": {"highest_mode_slope_cm-1_per_GPa": 3.2, "highest_mode_gruneisen_parameter": 1.14, "least_gruneisen_parameter_of_modes_from_50_cm-1": 1.14, "modes": [{"frequency_cm-1": 188, "symmetry": "Bu", "allowed_in": "infrared", "gruneisen_parameter": 2.34, "slope_cm-1_per_GPa": 1.6, "kinetic_energy_and_motion": "Ta 53%, Ti 43%"}, {"frequency_cm-1": 196, "symmetry": "Au", "allowed_in": "infrared", "gruneisen_parameter": 2.08, "slope_cm-1_per_GPa": 1.5, "kinetic_energy_and_motion": "Ta 51%, Ti 46%"}, {"frequency_cm-1": 200, "symmetry": "Bu", "allowed_in": "infrared", "gruneisen_parameter": 2.05, "slope_cm-1_per_GPa": 1.5, "kinetic_energy_and_motion": "Ta 53%, Ti 43%"}, {"frequency_cm-1": 262, "symmetry": "Bg", "allowed_in": "Raman", "gruneisen_parameter": 2.48, "slope_cm-1_per_GPa": 2.4, "kinetic_energy_and_motion": "Ti 99%"}, {"frequency_cm-1": 270, "symmetry": "Bu", "allowed_in": "infrared", "gruneisen_parameter": 2.23, "slope_cm-1_per_GPa": 2.2, "kinetic_energy_and_motion": "Ti 95%"}, {"frequency_cm-1": 276, "symmetry": "Au", "allowed_in": "infrared", "gruneisen_parameter": 2.05, "slope_cm-1_per_GPa": 2.1, "kinetic_energy_and_motion": "Ti 92%"}, {"frequency_cm-1": 289, "symmetry": "Bg", "allowed_in": "Raman", "gruneisen_parameter": 2.13, "slope_cm-1_per_GPa": 2.2, "kinetic_energy_and_motion": "Ti 100%"}, {"frequency_cm-1": 301, "symmetry": "Bu", "allowed_in": "infrared", "gruneisen_parameter": 1.96, "slope_cm-1_per_GPa": 2.1, "kinetic_energy_and_motion": "Ti 95%"}, {"frequency_cm-1": 307, "symmetry": "Ag", "allowed_in": "Raman", "gruneisen_parameter": 1.98, "slope_cm-1_per_GPa": 2.2, "kinetic_energy_and_motion": "Ti 100%"}, {"frequency_cm-1": 326, "symmetry": "Bg", "allowed_in": "Raman", "gruneisen_parameter": 1.65, "slope_cm-1_per_GPa": 1.9, "kinetic_energy_and_motion": "Ti 100%"}, {"frequency_cm-1": 355, "symmetry": "Au", "allowed_in": "infrared", "gruneisen_parameter": 1.47, "slope_cm-1_per_GPa": 1.9, "kinetic_energy_and_motion": "Ti 94%"}, {"frequency_cm-1": 355, "symmetry": "Bu", "allowed_in": "infrared", "gruneisen_parameter": 1.57, "slope_cm-1_per_GPa": 2.0, "kinetic_energy_and_motion": "Ti 93%"}, {"frequency_cm-1": 380, "symmetry": "Ag", "allowed_in": "Raman", "gruneisen_parameter": 1.45, "slope_cm-1_per_GPa": 2.0, "kinetic_energy_and_motion": "Ti 100%"}, {"frequency_cm-1": 381, "symmetry": "Bg", "allowed_in": "Raman", "gruneisen_parameter": 1.46, "slope_cm-1_per_GPa": 2.0, "kinetic_energy_and_motion": "Ti 100%"}, {"frequency_cm-1": 434, "symmetry": "Bu", "allowed_in": "infrared", "gruneisen_parameter": 1.32, "slope_cm-1_per_GPa": 2.1, "kinetic_energy_and_motion": "Ti 94%"}, {"frequency_cm-1": 530, "symmetry": "Bu", "allowed_in": "infrared", "gruneisen_parameter": 1.85, "slope_cm-1_per_GPa": 3.6, "kinetic_energy_and_motion": "C 82%, Ti 18%; stretches Ti–C"}, {"frequency_cm-1": 532, "symmetry": "Au", "allowed_in": "infrared", "gruneisen_parameter": 1.87, "slope_cm-1_per_GPa": 3.6, "kinetic_energy_and_motion": "C 82%, Ti 17%; stretches Ti–C"}, {"frequency_cm-1": 534, "symmetry": "Bu", "allowed_in": "infrared", "gruneisen_parameter": 1.89, "slope_cm-1_per_GPa": 3.7, "kinetic_energy_and_motion": "C 82%, Ti 18%; stretches Ti–C"}, {"frequency_cm-1": 569, "symmetry": "Bg", "allowed_in": "Raman", "gruneisen_parameter": 1.37, "slope_cm-1_per_GPa": 2.8, "kinetic_energy_and_motion": "C 99%; stretches Ti–C"}, {"frequency_cm-1": 572, "symmetry": "Ag", "allowed_in": "Raman", "gruneisen_parameter": 1.38, "slope_cm-1_per_GPa": 2.9, "kinetic_energy_and_motion": "C 100%; stretches Ti–C"}, {"frequency_cm-1": 575, "symmetry": "Bu", "allowed_in": "infrared", "gruneisen_parameter": 1.29, "slope_cm-1_per_GPa": 2.7, "kinetic_energy_and_motion": "C 99%; stretches Ti–C"}, {"frequency_cm-1": 576, "symmetry": "Bg", "allowed_in": "Raman", "gruneisen_parameter": 1.35, "slope_cm-1_per_GPa": 2.8, "kinetic_energy_and_motion": "C 100%; stretches Ti–C"}, {"frequency_cm-1": 587, "symmetry": "Bg", "allowed_in": "Raman", "gruneisen_parameter": 1.4, "slope_cm-1_per_GPa": 3.0, "kinetic_energy_and_motion": "C 100%; stretches Ti–C"}, {"frequency_cm-1": 591, "symmetry": "Au", "allowed_in": "infrared", "gruneisen_parameter": 1.37, "slope_cm-1_per_GPa": 3.0, "kinetic_energy_and_motion": "C 99%; stretches Ti–C"}, {"frequency_cm-1": 603, "symmetry": "Ag", "allowed_in": "Raman", "gruneisen_parameter": 1.34, "slope_cm-1_per_GPa": 2.9, "kinetic_energy_and_motion": "C 100%; stretches Ti–C"}, {"frequency_cm-1": 611, "symmetry": "Bu", "allowed_in": "infrared", "gruneisen_parameter": 1.48, "slope_cm-1_per_GPa": 3.3, "kinetic_energy_and_motion": "C 99%"}, {"frequency_cm-1": 614, "symmetry": "Bu", "allowed_in": "infrared", "gruneisen_parameter": 1.44, "slope_cm-1_per_GPa": 3.2, "kinetic_energy_and_motion": "C 99%"}, {"frequency_cm-1": 635, "symmetry": "Bg", "allowed_in": "Raman", "gruneisen_parameter": 1.4, "slope_cm-1_per_GPa": 3.2, "kinetic_energy_and_motion": "C 100%; stretches Ta–C and Ti–C"}, {"frequency_cm-1": 663, "symmetry": "Au", "allowed_in": "infrared", "gruneisen_parameter": 1.22, "slope_cm-1_per_GPa": 2.9, "kinetic_energy_and_motion": "C 100%; stretches Ti–C"}, {"frequency_cm-1": 678, "symmetry": "Au", "allowed_in": "infrared", "gruneisen_parameter": 1.27, "slope_cm-1_per_GPa": 3.1, "kinetic_energy_and_motion": "C 100%; stretches Ti–C"}, {"frequency_cm-1": 691, "symmetry": "Ag", "allowed_in": "Raman", "gruneisen_parameter": 1.28, "slope_cm-1_per_GPa": 3.2, "kinetic_energy_and_motion": "C 100%; stretches Ti–C"}, {"frequency_cm-1": 692, "symmetry": "Ag", "allowed_in": "Raman", "gruneisen_parameter": 1.18, "slope_cm-1_per_GPa": 3.0, "kinetic_energy_and_motion": "C 100%; stretches Ti–C"}, {"frequency_cm-1": 765, "symmetry": "Ag", "allowed_in": "Raman", "gruneisen_parameter": 1.14, "slope_cm-1_per_GPa": 3.2, "kinetic_energy_and_motion": "C 100%"}], "bulk_modulus_GPa": 275, "percent_change_of_axes_for_1_percent_of_volume": {"a": 0.34, "b": 0.33, "c": 0.33}}, "ground_state": {"method": "r²SCAN", "program": "dft", "energy_above_hull_meV_per_atom": 0, "magnetic_order": "none"}, "notes_on_the_results": {"notes": ["If it's really a metal, free electrons largely hide the infrared lines.", "A separate calculation of its harmonic spectrum, by frozen waves, found no imaginary mode at its own wavevectors."]}, "run_times": {"this_property": ["r²SCAN relaxation in a fixed cell, 7 runs (12 atoms, 768 k-points): from 17 s (1 step) to 28 s (3 steps) on 16 vCPUs (Intel Xeon), summing to 2.8 min.", "r²SCAN DFPT Γ-point phonons with their ground state, 3 runs (12 atoms, 768 k-points): 27 to 36 min each on 16 vCPUs (Intel Xeon), summing to 94 min.", "Together these used 26 vCPU-hours."]}}